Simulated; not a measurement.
{"formula": "Cu2ZnGeSe4", "space_group": "I-42m", "property": "self-trapping of a carrier as a small polaron", "of": {"carrier": "electron"}, "method": {"name": "r²SCAN supercell at one k-point, searched from several distortions in PBEsol, with the carrier's self-interaction avoided by taking its energy from an orbital of the distorted, neutral cell and its forces from a run with a twentieth of it", "program": "VASP 6.6.1, with our DFT code for the permittivities", "known_error": "In 34 cases in oxides and halides, of which only three were free holes, it agreed with measurement on whether a carrier traps itself."}, "notes": ["A starting distortion around a single atom was calculated for Ge and Cu, and for no other element.", "The remaining notes are on the crystal's structure and ground state.", "Another structure of this formula, one from our own calculations in space group I-4, lies 5 meV per atom below the crystal.", "r²SCAN puts Cu's and Ag's filled d levels too high, so such a compound's gap is typically 0.6 to 1.1 eV too narrow, and can close."], "structure": {"cell": {"a": 5.58, "c": 11.187}, "sites": [["Cu", "4d", 0, 0.5, 0.25], ["Zn", "2a", 0, 0, 0], ["Ge", "2b", 0, 0, 0.5], ["Se", "8i", 0.2451, 0.2451, 0.3709]], "relaxed_in": "r²SCAN", "starting_structure": "a calculated one from the Materials Project"}, "values": {"trapping_energy_eV": 0.0}, "ground_state": {"method": "r²SCAN", "program": "our DFT code", "energy_above_hull_meV_per_atom": 8, "magnetic_order": "none"}, "notes_on_the_results": {"notes": ["The supercell has 48 atoms, and its images lie 10.4 Å apart. In that cell, at one mean-value k-point, away from Γ, VASP relaxed two starting distortions with PBEsol, in which none bound the electron, and then the likeliest of them with r²SCAN. In r²SCAN, at that k-point, the undistorted cell's lowest empty orbital is 51% on Se, 23% on Ge, 18% on Cu and 7% on Zn, counting only what lies within spheres about the atoms, which would miss much of it if it is s-like.", "No self-trapped electron was found. From the likeliest starting structure it spread too far to count as localised in both functionals, even when the forces that it exerts on the atoms were artificially increased. So the trapping energy is given as 0. A large polaron, wider than the cell, isn't ruled out."]}, "run_times": {"this_property": ["Our DFT code, r²SCAN single point (8 atoms, 75 k-points): 7 s on 4 vCPUs (AMD EPYC).", "Our DFT code, r²SCAN DFPT permittivity and Born charges with their ground state (8 atoms, 75 k-points): 11 min on 4 vCPUs (AMD EPYC).", "Our DFT code, r²SCAN DFPT Γ-point phonons with their ground state (8 atoms, 75 k-points): 12 min on 16 vCPUs (AMD EPYC).", "pydefect, finite-size charge corrections: 3 s on 4 vCPUs (AMD EPYC)."]}}